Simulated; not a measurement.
{"formula": "TiTaMn2", "space_group": "P4/mmm", "property": "magnetic ground state among collinear orders", "method": {"name": "r²SCAN", "program": "dft", "known_error": "On metals of V to Ni other than oxides and halides in our tests, it told rightly whether a magnet has a net moment or is an antiferromagnet in 82 of 96, made strong magnets' net moments 14% too large on average, and gave moments to 13 of 22 that have no magnetic order. Its competing phases and elements may have used any of our builds. Put on one zero, their energies agreed within 0.13 meV per atom in nine of ten, but about one magnetic run in fifty ended in another state."}, "notes": ["The moments are spins alone, and a site's is that within a sphere whose radius is about 0.4 of its atom's shortest bond.", "The values with spin–orbit coupling rest on a further run, with no atom moved and the spins started along c. All the others leave it out.", "Moments that are too large can reverse the polarisation's sign, as they do in iron.", "In our tests r²SCAN made most magnetic metals' net moments too large, a few by over half. A weak moment can be several times too large, and even a large one may not be real."], "caution": "Some of these results are doubtful; see the notes after them.", "values": {"magnetic_order": "ferromagnetic", "kind_of_order_is_decided_in_this_method": true, "net_moment_μB_per_formula_unit": 0.61, "magnetisation_T": 0.13, "site_moments_μB": {"Ti": -0.36, "Ta": -0.24, "Mn": 0.74}, "spin_polarisation_at_fermi_level_percent": -54, "with_spin_orbit": {"sizes_of_spin_moments_μB": {"Ti": 0.36, "Ta": 0.23, "Mn": 0.74}, "net_spin_moment_μB_per_formula_unit": 0.63}, "without_it_on_the_same_k_points": {"sizes_of_spin_moments_μB": {"Ti": 0.36, "Ta": 0.24, "Mn": 0.74}, "net_spin_moment_μB_per_formula_unit": 0.62}, "list_of_orders": [{"order": "parallel spins", "energy_meV_per_magnetic_atom": 0}, {"order": "spins opposed in all of the Mn–Ti pairs at 2.60 Å and 1/5 of the Mn–Mn pairs at 3.02 Å (0.2 μB on Ti and 0.5 μB on Mn)", "energy_meV_per_magnetic_atom": 31}, {"order": "no moments", "energy_meV_per_magnetic_atom": 35}]}, "structure": {"cell": {"a": 3.016, "c": 6.01}, "sites": [["Ti", "1a", 0, 0, 0], ["Ta", "1b", 0, 0, 0.5], ["Mn", "2h", 0.5, 0.5, 0.2487]], "relaxed_in": "r²SCAN", "starting_structure": "a calculated one from the Open Quantum Materials Database"}, "ground_state": {"method": "r²SCAN", "program": "dft", "energy_above_hull_meV_per_atom": 15}, "notes_on_the_results": {"notes": ["By their coarse meshes of k-points, the list's energies can be several meV off.", "The polarisation is averaged over about 0.1 eV, and is negative since it favours the minority spin.", "Another structure of this formula, one from the Materials Project in space group Fm-3m, lies 11 meV per atom below the crystal.", "The opposed moments on Ti are too small to count in the order's name, and over 0.5 μB they would make it ferrimagnetic.", "This is the lowest state found from 19 collinear starts. The list's distances and energies, per Mn, are from rougher runs with fewer k-points, on the structure relaxed from parallel spins. With the two compared states relaxed and with the full k-points, the best other state lies 29 meV per Mn higher."]}}